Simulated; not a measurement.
{"film": "Rh", "face": "Rh(100)", "precursor": "Rh(acac)(CO)2", "co_reactants": ["O2", "H2"], "abbreviations": {"Hacac": "acetylacetone (enol), C5H8O2", "acac": "acetylacetonate, C5H7O2"}, "about": "A calculated cycle of thermal atomic layer deposition (ALD), in growth on one face of the film itself, so it says nothing of nucleation on another material. Its values are calculated, and use a measurement only where they say so. The precursor and the process may never have been tried, and volatility wasn't calculated. * marks an adsorbed species, (g) a gas and (s) a solid. Formulas show which atoms are joined, and no multiple bonds.", "caveat": "In rev-vdW-DF2's tests of this slab with Cl, CO and an adatom, a finer k-mesh than the energies' moved an energy of adsorption by up to 0.01 eV (0.6%), a wider cell (where the site was the same) by 0.007 eV (0.4%), and more held layers by 0.02 eV (1.1%), where the percentages are of those energies' mean size.", "series": ["Thermal ALD on Rh(100) with O2 and then H2, in which the metal's precursor changes", "Thermal ALD on Rh(100) from Rh(acac)(CO)2, in which the co-reactant changes", "Thermal ALD from Rh(acac)(CO)2 and O2 and then H2, in which the film or its face changes"], "conditions": "Rh(acac)(CO)2 at 10 Pa for 2 s, then O2 at 100 Pa for 10 s, then H2 at 100 Pa for 10 s, each followed by 5 s in vacuum.", "method": {"slab": "The slab was cut from the crystal at rev-vdW-DF2's lattice (a = 3.811 Å), and is 7.6 Å thick, with its lowest 60% of atoms held. In rev-vdW-DF2 its surface energy is 14% above that of the lowest face that was tried, (111).", "dft": "Plane-wave PAW DFT in our DFT code. Each adsorbed fragment and each step was calculated alone on a slab about 11 to 14 Å wide. Learned potentials proposed poses and paths, and rev-vdW-DF2 gave the structures and the adsorbates' harmonic vibrations. r²SCAN+rVV10, optB88-vdW and RPBE are single points on those. optB88-vdW is close kin to rev-vdW-DF2, so their agreement shows little. RPBE has no dispersion, and can leave a molecule unbound on those structures, which acts as a false barrier to its landing, so its kinetics means little for bulky precursors.", "network": "The steps were listed by rule: the loss of each ligand, the scissions of small fragments, chosen transfers of H and of ligands, and the ways to volatile products. A step outside that list may be faster. A metal complex or silane that any of our cycles doses is taken only in the pose in which it lands, even where a step makes it on the face. Some have a form that is lower by 0.2 to about 2 eV, so such a step can be far too slow. A larger ligand breaks down only by the one or two routes that a rough search with the learned potential PET-MAD found easiest, and takes H in one order. That choice matters: for one Ru precursor, adding other cycles' carbon fragments cut the growth 7 to 600 times, and the precursor's own deposition thousands of times.", "rates": "Harmonic transition-state theory, on the adsorbates' own modes less a saddle's lowest, with those under 50 cm⁻¹ raised to that, and ideal gases with their full entropy. There's no tunnelling, and equivalent paths count once. Diffusion and a molecule's landing in its adsorbed state are assumed to have no barrier. An atom joins or leaves a solid, with no barrier, as a bare adatom. On a flat face a lone one usually lies well above the solid, so the last ligand may leave more easily at a real step or island. A metal atom can also do so with one of the face's O, as at a kink, and in a further run with one halogen. Either can give etching, which may or may not be real. Where DFT's layers of a compound film's own elements, or of Al or Zn, gather into islands, atoms also pass straight between those and the solids, which can speed etching as well as growth, though a step's values are a lone adatom's. Other atoms first have to leave theirs.", "simulation": "Our own mean-field rate equations, with 15 sites a nm² and nothing fitted to measurements, ran from the clean face for up to 100 cycles. Residues can go on building up for thousands, so even a growth that isn't marked as still changing may later fall, or stop. By-products never return, one with a metal, Si or B but no C or H leaves no faster than its vapour pressure in that functional allows (where it isn't also a reactant, and the calculated solids and 100 Pa of O2 can make it up; RPBE's is often many powers of ten above the others', and can give false etching), and the face keeps its structure. In a cycle, residues stay on top and block the face, and a solid that their chemical potentials favour is only noted. The precursor was also run by itself, on the steps that all its cycles on this face share, and once more with its metal's carbides, nitrides, oxides and phosphides free to grow and one atomic layer of the film within reach. Any carbon of its own can also become graphite, with no barrier, in a third such run, and in no other. In those three its own O, and its N except on a nitride, are crowded as its other fragments are. No other solid has a surface of its own, so the model can miss the growth of an oxide that ends a real window. The cycles ended sooner only where they repeated exactly, or were very slow to integrate. Any others are marked as still changing if their deposit varied by over 5% plus 0.005 atoms a nm² in the last 30, unless they swing. A swing's mean can depend on the time steps. Bare foreign adatoms that are under 1e-20 a site name no solid, unless the face also holds islands of them, or bare carbon chains.", "crowding": "A fragment's binding weakens as in DFT's layers of it, or of one with the same two or more atoms other than H, and steeply beyond the densest, which a small cell can make too sharp for a large ligand. Any other, and NH3, is raised by the layer's spreading pressure times its van der Waals footprint, and if it's volatile by at most its binding. Any attraction in DFT's layers is left out, unless single atoms gather into islands. A gas with a calculated vapour pressure counts as volatile above 1e-4 Pa, a sharp switch that can itself start or stop the growth. Only this cycle's own layers lend their curves, so another cycle on this face may crowd the same fragment differently. A molecule that may lie on top of the layer takes almost no room, so one that evaporates slowly can pile up past a layer. A metal complex's saddle is raised as its reactants are, and any other by the mean of its two sides. There are no hydrogen bonds between unlike species, so NH3 and H2O are hindered too much. In 5678 of our rev-vdW-DF2 calculations of a fragment or a saddle in a layer of another, made after this rule was chosen, the mean rise was 0.52 eV, and 0.80 eV by this rule, whose mean error was 0.50 eV (77% of the rises' mean size). 40% of those layers were of O, CO, Cl or F, and 75% on pure metals. A full layer can jam, since a step's products need their whole size in it, which can give a false lack of growth. Growth can be very sensitive to those sizes: making one residue 7% smaller cut one cycle's a hundredfold, and giving fragments that differ only in H their own sizes, in place of one, moved some onsets by over 200 K, in several functionals alike. The model also assumes that H crowds only H, that bare metal atoms crowd only each other, that a co-reactant's own O, N, halogen, Si, B, Al or Zn species crowd only each other (but for O beside a halide or oxide precursor), and that all the rest crowd each other. In DFT's layers those groups do crowd each other. The assumption stands in for a real layer's defects and for reactions on top of it, so the groups' amounts can add up to more than a real face holds. One further run has a single group. Where a layer was calculated in two cells, and its lone fragment binds more strongly in the wider one than in the narrower, that gain is left out, as is any smaller repulsion."}, "checks_against_measurements": ["This model missed our pass mark against published processes (70% of each outcome right, and temperatures within 50 K, better than guessing their median and 75% in order). So did an earlier version, whose cases guided its changes. It ran at its own doses, on flat faces, and is fitted to no case, but wasn't built blind to any. Growth counted, self-limited or not, at any temperature that the paper tried, unless one foreign solid stayed favoured. The figures are rev-vdW-DF2's. Its new cases are too few for a pass. Of 6 processes that grew the metal, it grew it in 3, but all of those are just old cases with one more dose. In 6 that grew an oxide or a nitride, it grew no metal, but nothing else either. For 7 precursors, its temperatures of decomposition were a mean 219 K from the published ones (42% of the absolute temperature; +162 K with its sign), or 120 K (23%; +40 K) if their carbon can become graphite, against 85 K for guessing their median. Many of the published ones are only upper bounds, and one is disputed. On the old cases, which are no test of the changes, it grew the metal in 19 of the 24 that did (RPBE in 4, and rev-vdW-DF2 in 2 if every adsorbate crowds every other), and wrongly in 3 of the 11 that didn't. It was off by 78 K (16%; +58 K) in 18 lowest reported temperatures of growth, against 47 K for guessing, and by 267 K (50%; +255 K) in 8 of decomposition, or 126 K (24%; +37 K) with graphite, against 86 K. Temperatures outside 50 to 650 °C count as those ends, and without graphite 9 of the 15 precursors didn't decompose below 650 °C. Most of the processes that grew the metal burn the ligands of Ru, Rh or Ir, and none confirms the model's growth from a chloride, or of a silicide or an aluminide.", "The model also missed our pass mark on published processes for Co, Cu, Ni, Pt, W and four nitrides, with no silicide or aluminide among them. They were listed beforehand, but the model was then changed after runs on closely related cycles, and a few weren't calculated. In rev-vdW-DF2 it grew the metal in 13 of 15 that did (7 if every adsorbate crowds every other, and 4 in RPBE), though two of those were only a Cu precursor's own decomposition. The count stayed at 13 until more of nitrogen's steps were added, which made it 14, but that came after these results had been seen, so the gain is no test. It grew the metal in just 2 of 12 more that had been set aside as poorer tests. It grew a conducting nitride in 2 of 10 that did, and only from 450 °C. Of 28 that gave an oxide, another nitride or nothing, it wrongly grew the conductor in 11 (4 with that crowding), and nothing in 14. With O₂ or O₃ as the only co-reactant, all 12 processes of Co, Cu, Ni and W really gave oxides, but it gave the metal in 7. It was off by a mean 122 K (23% of the absolute temperature; +89 K with its sign) in 11 lowest reported temperatures of growth, most of all on the nitrides, against 79 K for guessing their median. In 11 temperatures of decomposition, many only bounds and none on Cu or Ni, it was off by 264 K (51%; +264 K), or 135 K (26%; +84 K) with graphite, against 66 K. Those figures count as 650 °C the 2 that didn't grow below that, and the 7 that didn't decompose (1 with graphite).", "Against the tabulated enthalpies of 26 whole reactions of 12 precursors (halides, carbonyls and RuO₄), for each molecule of precursor, the mean absolute error was 1.57 eV (47% of the mean size) in rev-vdW-DF2, 1.59 (47%) in r²SCAN+rVV10, 1.94 (57%) in optB88-vdW and 1.76 (52%) in RPBE. Every one was too far uphill in every method, so the methods' spread doesn't show this error. VASP repeated three of them in all but RPBE, and was a further 0.05 to 0.36 eV uphill (2% to 13% of the error). In rev-vdW-DF2, 93 differences between them of over 0.3 eV (5.1 on average) were 15% off, and 95% had the right sign. So rev-vdW-DF2 missed our pass mark (0.5 eV and 15%). For 3 that burn two precursors' ligands, the mean absolute error was 5.53 eV (8.9% of the mean size) in rev-vdW-DF2, 4.46 (7.1%) in r²SCAN+rVV10, 5.67 (9.1%) in optB88-vdW and 4.88 (7.8%) in RPBE. So rev-vdW-DF2 missed our pass mark (the same).", "Against 15 barriers of small molecules on Ru, Rh, Ir and NiAl, derived from measurements (three are those of functionals that match molecular beams, one of them RPBE), the mean absolute error was 0.41 eV (46% of the mean size) in rev-vdW-DF2, 0.50 (55%) in r²SCAN+rVV10, 0.35 (39%) in optB88-vdW and 0.16 (18%) in RPBE. On average rev-vdW-DF2 put the 7 from the gas 0.56 eV (77%) too low, the 5 splittings on the surface 0.29 eV (31%) too low and the 3 recombinations 0.28 eV (22%) too high. In rev-vdW-DF2, 29 differences between them of over 0.2 eV (0.87 on average) were 58% off, and 86% had the right sign. So rev-vdW-DF2 missed our pass mark (0.2 eV and 25%, with differences under 50% off and 85% right in sign). RPBE met it. Trends between faces are barely tested. No measured case had a halogen, a precursor or a large ligand, or was on Mo or a silicide.", "Against 9 binding energies of H, O and small molecules on Ru, Rh and Ir, derived from measurements, the mean absolute error was 0.33 eV (29% of the mean size) in rev-vdW-DF2, 0.49 (43%) in r²SCAN+rVV10, 0.33 (29%) in optB88-vdW and 0.29 (25%) in RPBE. In rev-vdW-DF2, all of them were too strong. RPBE's error is mostly that of NH₃ and two alkanes, which it binds too weakly or not at all. In rev-vdW-DF2, 7 differences between them of over 0.2 eV (0.61 on average) were 25% off, and 100% had the right sign. So rev-vdW-DF2 missed our pass mark (0.2 eV and 25%, with differences under 50% off and 85% right in sign). Trends between faces are barely tested. No measured case had a halogen, a precursor or a large ligand, or was on Mo or a compound."], "this_network": {"fragments": 75, "steps": {"with a saddle": 141, "with no saddle on their lowest proposed path": 1, "with an estimated top": 1}, "layers": 11}, "how_steps_are_given": "Each functional's list is the reaction energy and the barrier (electronic, in eV), and log10 of the rate constant per second at 200, 300 and 400 °C. All are for the bare face, and count from reactants that lie apart, so crowding changes them. A rate is the constant times each reactant's coverage, and a landing's is for one site at its dose's pressure. The bonds and the prefactor are rev-vdW-DF2's, and the prefactor goes with the electronic barrier at 300 °C. The lists of fastest steps rank only scissions, chosen transfers and desorption, and not additions or most other reverse steps, which may be faster.", "cycle": {"simulation": "rev-vdW-DF2's at 225 °C", "outcome": "self-limited growth", "its last cycle's balance for each Rh atom, to two figures, without traces but with side reactions, which an endless supply of gas can make huge": "Rh(acac)(CO)2(g) + 4.3 O2(g) → Rh(s) + 3 CO2(g) + 4 CO(g) + 0.86 H2(g) + 2.6 H2O(g)", "route": "One closed route along that cycle's net flows, for one unit of Rh. Others run beside it, so its net reaction needn't be the balance. On balance this route takes up no H2.", "net": {"reaction": "Rh(acac)(CO)2(g) + 19/4 O2(g) → Rh(s) + 3 CO2(g) + 4 CO(g) + 7/2 H2O(g)", "electronic energy, and free energy at 200, 300 and 400 °C with each gas at 1 bar, in eV": {"rev-vdW-DF2": [-15.81, -19.23, -19.9, -20.57], "r²SCAN+rVV10": [-15.32, -18.73, -19.41, -20.08], "optB88-vdW": [-15.87, -19.28, -19.95, -20.62], "RPBE": [-15.9, -19.31, -19.99, -20.65]}, "agreement": "The functionals agree on the sign at 300 °C, where they differ by up to 0.58 eV, or 3% of its mean size.", "by_other_methods": {"about": "Enthalpy at 298 K, partly from measurement. The gases and the solid's free atoms are in each method, in Gaussians, with rev-vdW-DF2's vibrations. The atoms condense by their elements' measured enthalpies of sublimation (CRC Handbook, 2000), and a compound forms from its elements in rev-vdW-DF2. It has no spin–orbit coupling, whose lowering of a heavy atom would put deposition further downhill. No rate or simulation uses it. Against the tabulated enthalpies of 12 reductions of gaseous halides and oxides by H₂, the mean absolute error was 0.46 eV (20% of the mean size) in ωB97M-V, 0.55 (23%) in ωB97M(2) and 0.35 (15%) in CCSD(T). So ωB97M-V missed our pass mark (0.5 eV and 15%). On the 26 reactions by which the slabs' methods were checked, the mean absolute error was 0.72 eV (21% of the mean size) in ωB97M-V, 0.85 (25%) in ωB97M(2) and 0.32 (9.4%) in CCSD(T). On the 3 that burn ligands, the mean absolute error was 1.68 eV (2.7% of the mean size) in ωB97M-V, 1.68 (2.7%) in ωB97M(2) and 0.32 (2.1%) in CCSD(T) (on the 1 that gave a value). No scored case had Rh or Ir.", "enthalpy_at_25_°C_eV": {"CCSD(T)": -18.93, "ωB97M-V": -18.73, "ωB97M(2)": -18.27}}}, "doses": [{"dose": "Rh(acac)(CO)2", "sum": "Rh(acac)(CO)2(g) → Rh(s) + 4 CO(g) + 7/2 H2(g) + 3 C*", "steps": [{"step": "Rh(acac)(CO)2(g) → Rh(acac)(CO)2*", "rev-vdW-DF2": [-4.09, 0.0, 3.7, 3.7, 3.6], "r²SCAN+rVV10": [-4.88, 0.0, 3.7, 3.7, 3.6], "optB88-vdW": [-4.0, 0.0, 3.7, 3.7, 3.6], "RPBE": [-1.32, 0.0, 3.7, 3.7, 3.6]}, {"step": "Rh(acac)(CO)2* → Rh(CH3C(O)CHC(CH2)O)(CO)2* + H*", "rev-vdW-DF2": [-0.14, 0.5, 9.2, 9.9, 10.5], "r²SCAN+rVV10": [-0.26, 0.51, 9.1, 9.9, 10.4], "optB88-vdW": [-0.08, 0.53, 8.9, 9.7, 10.3], "RPBE": [0.04, 0.44, 9.8, 10.5, 10.9], "bonds_at_the_saddle": "C–H 1.44 Å", "log10_prefactor": 14.3}, {"step": "Rh(CH3C(O)CHC(CH2)O)(CO)2* → Rh(CO)2* + CH3C(O)CHC(CH2)O*", "rev-vdW-DF2": [-0.14, 0.44, 8.7, 9.5, 10.0], "r²SCAN+rVV10": [-0.13, 0.46, 8.5, 9.3, 9.9], "optB88-vdW": [-0.14, 0.41, 8.9, 9.7, 10.2], "RPBE": [-0.19, 0.38, 9.3, 10.0, 10.5], "bonds_at_the_saddle": "Rh–O 2.69 Å", "log10_prefactor": 13.3}, {"step": "CH3C(O)CHC(CH2)O* → CH2C(O)CHC(CH2)O* + H*", "rev-vdW-DF2": [-0.44, 0.26, 11.3, 11.6, 11.8], "r²SCAN+rVV10": [-0.57, 0.2, 12.0, 12.2, 12.3], "optB88-vdW": [-0.39, 0.34, 10.5, 10.9, 11.2], "RPBE": [-0.29, 0.38, 10.1, 10.6, 10.9], "bonds_at_the_saddle": "C–H 1.41 Å", "log10_prefactor": 13.9}, {"step": "CH2C(O)CHC(CH2)O* → CH2C(O)CHC(CH)O* + H*", "rev-vdW-DF2": [0.24, 0.77, 6.3, 7.6, 8.4], "r²SCAN+rVV10": [0.24, 0.81, 6.0, 7.2, 8.1], "optB88-vdW": [0.32, 0.86, 5.4, 6.8, 7.8], "RPBE": [0.25, 0.78, 6.3, 7.5, 8.4], "bonds_at_the_saddle": "C–H 1.61 Å", "log10_prefactor": 14.3}, {"step": "CH2C(O)CHC(CH)O* → CH2C(O)CHC(C)O* + H*", "rev-vdW-DF2": [-0.04, 0.64, 8.2, 9.2, 9.9], "r²SCAN+rVV10": [-0.04, 0.69, 7.6, 8.7, 9.5], "optB88-vdW": [0.03, 0.71, 7.4, 8.6, 9.4], "RPBE": [-0.2, 0.48, 9.8, 10.6, 11.1], "bonds_at_the_saddle": "C–H 1.42 Å", "log10_prefactor": 14.8}, {"step": "CH2C(O)CHC(C)O* → CH2C(O)CHCO* + C*", "rev-vdW-DF2": [-1.03, 0.89, 4.2, 5.8, 6.9], "r²SCAN+rVV10": [-1.3, 0.89, 4.2, 5.8, 6.9], "optB88-vdW": [-0.93, 0.95, 3.6, 5.3, 6.5], "RPBE": [-0.67, 1.0, 3.0, 4.8, 6.1], "bonds_at_the_saddle": "C–C 1.82 Å", "log10_prefactor": 13.6}, {"step": "CH2C(O)CHCO* → CHC(O)CHCO* + H*", "rev-vdW-DF2": [0.38, 0.96, 4.5, 6.1, 7.2], "r²SCAN+rVV10": [0.39, 1.02, 3.9, 5.6, 6.7], "optB88-vdW": [0.45, 1.05, 3.6, 5.3, 6.5], "RPBE": [0.35, 0.94, 4.8, 6.3, 7.3], "bonds_at_the_saddle": "C–H 1.59 Å", "log10_prefactor": 14.5}, {"step": "CHC(O)CHCO* → CC(O)CHCO* + H*", "rev-vdW-DF2": [0.04, 0.68, 7.7, 8.8, 9.6], "r²SCAN+rVV10": [0.02, 0.72, 7.3, 8.5, 9.3], "optB88-vdW": [0.1, 0.74, 7.0, 8.3, 9.1], "RPBE": [-0.12, 0.53, 9.3, 10.1, 10.7], "bonds_at_the_saddle": "C–H 1.46 Å", "log10_prefactor": 14.8}, {"step": "CC(O)CHCO* → OCCHCO* + C*", "rev-vdW-DF2": [-0.56, 0.8, 5.5, 7.0, 8.0], "r²SCAN+rVV10": [-0.67, 0.82, 5.3, 6.8, 7.9], "optB88-vdW": [-0.52, 0.84, 5.2, 6.7, 7.8], "RPBE": [-0.46, 0.9, 4.5, 6.1, 7.3], "bonds_at_the_saddle": "C–C 2.14 Å", "log10_prefactor": 14.0}, {"step": "Rh(CO)2* → Rh(CO)* + CO*", "rev-vdW-DF2": [0.14, 0.18, 10.3, 10.6, 10.8], "r²SCAN+rVV10": [0.11, 0.11, 11.1, 11.3, 11.4], "optB88-vdW": [0.18, 0.22, 9.9, 10.2, 10.5], "RPBE": [0.23, 0.35, 8.6, 9.2, 9.6], "bonds_at_the_saddle": "Rh–O 3.03 Å", "log10_prefactor": 12.2}, {"step": "OCCHCO* → CHCO* + CO*", "rev-vdW-DF2": [-0.97, 0.23, 11.4, 11.8, 12.1], "r²SCAN+rVV10": [-0.96, 0.31, 10.6, 11.2, 11.5], "optB88-vdW": [-0.96, 0.26, 11.1, 11.6, 11.9], "RPBE": [-1.18, 0.07, 13.0, 13.1, 13.1], "bonds_at_the_saddle": "C–C 1.78 Å", "log10_prefactor": 13.9}, {"step": "CHCO* → CO* + CH*", "rev-vdW-DF2": [-1.21, 0.3, 10.0, 10.5, 10.9], "r²SCAN+rVV10": [-1.34, 0.27, 10.3, 10.7, 11.1], "optB88-vdW": [-1.17, 0.36, 9.4, 10.0, 10.4], "RPBE": [-1.23, 0.3, 10.0, 10.5, 10.8], "bonds_at_the_saddle": "C–C 1.59 Å", "log10_prefactor": 13.1}, {"step": "Rh(CO)* → Rh* + CO*", "rev-vdW-DF2": [-0.11, 0.23, 10.5, 11.0, 11.3], "r²SCAN+rVV10": [-0.09, 0.24, 10.4, 10.9, 11.2], "optB88-vdW": [-0.16, 0.17, 11.1, 11.5, 11.7], "RPBE": [-0.18, 0.12, 11.7, 11.9, 12.1], "bonds_at_the_saddle": "Rh–C 2.56 Å", "log10_prefactor": 13.0}, {"step": "CO* → CO(g)", "times": "4", "rev-vdW-DF2": [2.12, 2.12, -6.1, -2.3, 0.3], "r²SCAN+rVV10": [2.33, 2.33, -8.4, -4.2, -1.3], "optB88-vdW": [2.06, 2.06, -5.5, -1.8, 0.7], "RPBE": [1.66, 1.66, -1.3, 1.7, 3.7], "log10_prefactor": 16.3}, {"step": "CH* → C* + H*", "rev-vdW-DF2": [-0.2, 0.64, 7.6, 8.6, 9.3], "r²SCAN+rVV10": [-0.31, 0.61, 8.0, 9.0, 9.6], "optB88-vdW": [-0.14, 0.74, 6.7, 7.8, 8.7], "RPBE": [-0.11, 0.73, 6.7, 7.9, 8.7], "bonds_at_the_saddle": "C–H 1.39 Å", "log10_prefactor": 14.3}, {"step": "2 H* → H2*, with no saddle by assumption", "times": "7/2", "note": "Many starts of H2* fell apart as they relaxed on the learned potential PET-MAD, so the simulation lets it split and rejoin with no saddle, beside any path that has one. DFT didn't test that.", "reaction_energy_eV": {"rev-vdW-DF2": 0.99, "r²SCAN+rVV10": 1.2, "optB88-vdW": 0.89, "RPBE": 0.8}}, {"step": "H2* → H2(g)", "times": "7/2", "rev-vdW-DF2": [0.05, 0.05, 11.3, 11.2, 11.2], "r²SCAN+rVV10": [0.08, 0.08, 11.0, 11.0, 11.0], "optB88-vdW": [0.07, 0.07, 11.1, 11.1, 11.1], "RPBE": [-0.05, 0.0, 12.4, 12.1, 11.9], "log10_prefactor": 11.7}, {"step": "Rh* → Rh(s)", "reaction_energy_eV": {"rev-vdW-DF2": -0.83, "r²SCAN+rVV10": -0.84, "optB88-vdW": -0.76, "RPBE": -0.67}}]}, {"dose": "O2", "sum": "19/4 O2(g) + 3 C* → 3 CO2(g) + 7/2 O*", "steps": [{"step": "O2(g) → O2*", "times": "19/4", "rev-vdW-DF2": [-1.94, 0.0, 5.2, 5.1, 5.1], "r²SCAN+rVV10": [-1.91, 0.0, 5.2, 5.1, 5.1], "optB88-vdW": [-1.97, 0.0, 5.2, 5.1, 5.1], "RPBE": [-1.27, 0.0, 5.2, 5.1, 5.1]}, {"step": "O2* → 2 O*, with no saddle by assumption", "times": "19/4", "note": "Many starts of O2* fell apart as they relaxed on the learned potential PET-MAD, so the simulation lets it split and rejoin with no saddle, beside any path that has one. DFT didn't test that.", "reaction_energy_eV": {"rev-vdW-DF2": -2.43, "r²SCAN+rVV10": -2.73, "optB88-vdW": -2.43, "RPBE": -2.09}}, {"step": "C* + O* → CO*", "times": "3", "rev-vdW-DF2": [-0.24, 1.76, -6.1, -2.8, -0.5], "r²SCAN+rVV10": [-0.05, 1.95, -8.1, -4.5, -2.0], "optB88-vdW": [-0.37, 1.76, -6.1, -2.8, -0.5], "RPBE": [-0.64, 1.67, -5.1, -2.0, 0.2], "bonds_at_the_saddle": "C–O 1.87 Å", "log10_prefactor": 12.6}, {"step": "CO* + O* → CO2*", "times": "3", "rev-vdW-DF2": [0.68, 0.94, 2.1, 3.9, 5.1], "r²SCAN+rVV10": [0.67, 1.07, 0.8, 2.8, 4.1], "optB88-vdW": [0.71, 0.95, 2.0, 3.8, 5.0], "RPBE": [0.76, 0.96, 2.0, 3.7, 5.0], "bonds_at_the_saddle": "O–C 1.75 Å", "log10_prefactor": 12.1}, {"step": "CO2* → CO2(g)", "times": "3", "rev-vdW-DF2": [0.43, 0.43, 11.8, 12.6, 13.1], "r²SCAN+rVV10": [0.75, 0.75, 8.4, 9.8, 10.7], "optB88-vdW": [0.4, 0.4, 12.2, 12.9, 13.1], "RPBE": [-0.47, 0.0, 13.0, 13.1, 13.1], "log10_prefactor": 16.4}]}, {"dose": "H2", "sum": "7/2 H2(g) + 7/2 O* → 7/2 H2O(g)", "steps": [{"step": "H2(g) → H2*", "times": "7/2", "rev-vdW-DF2": [-0.05, 0.0, 5.8, 5.7, 5.7], "r²SCAN+rVV10": [-0.08, 0.0, 5.8, 5.7, 5.7], "optB88-vdW": [-0.07, 0.0, 5.8, 5.7, 5.7], "RPBE": [0.05, 0.05, 5.8, 5.7, 5.7]}, {"step": "H2* → 2 H*, with no saddle by assumption", "times": "7/2", "note": "Many starts of H2* fell apart as they relaxed on the learned potential PET-MAD, so the simulation lets it split and rejoin with no saddle, beside any path that has one. DFT didn't test that.", "reaction_energy_eV": {"rev-vdW-DF2": -0.99, "r²SCAN+rVV10": -1.2, "optB88-vdW": -0.89, "RPBE": -0.8}}, {"step": "H* + O* → OH*", "times": "7", "rev-vdW-DF2": [-0.03, 0.83, 4.2, 5.7, 6.7], "r²SCAN+rVV10": [0.03, 0.97, 2.7, 4.4, 5.6], "optB88-vdW": [-0.06, 0.85, 3.9, 5.5, 6.5], "RPBE": [-0.17, 0.78, 4.7, 6.1, 7.1], "bonds_at_the_saddle": "O–H 1.44 Å", "log10_prefactor": 13.0}, {"step": "2 OH* → H2O* + O*", "times": "7/2", "rev-vdW-DF2": [0.34, 0.34, 9.6, 10.1, 10.4], "r²SCAN+rVV10": [0.41, 0.41, 8.8, 9.4, 9.9], "optB88-vdW": [0.37, 0.37, 9.5, 10.0, 10.3], "RPBE": [0.29, 0.29, 9.6, 10.1, 10.4], "bonds_at_the_saddle": "O–H 1.03 Å, H–O 1.56 Å", "log10_prefactor": 13.1}, {"step": "H2O* → H2O(g)", "times": "7/2", "rev-vdW-DF2": [0.52, 0.52, 9.7, 10.5, 11.0], "r²SCAN+rVV10": [0.65, 0.65, 8.3, 9.3, 10.0], "optB88-vdW": [0.53, 0.53, 9.6, 10.4, 10.9], "RPBE": [0.12, 0.12, 13.0, 13.1, 13.1], "log10_prefactor": 15.0}]}]}, "competing_reactions": {"fastest_steps_of_each_reactant_and_ligand": {"Rh(acac)(CO)2*": [{"step": "Rh(acac)(CO)2* → Rh(acac)(CO)* + CO*", "rev-vdW-DF2": [-0.08, 0.23, 10.5, 10.9, 11.2], "r²SCAN+rVV10": [-0.06, 0.2, 10.8, 11.1, 11.4], "optB88-vdW": [-0.08, 0.22, 10.6, 11.0, 11.3], "RPBE": [-0.21, 0.2, 10.8, 11.2, 11.4], "bonds_at_the_saddle": "Rh–C 2.75 Å", "log10_prefactor": 12.9}, {"step": "Rh(acac)(CO)2* → Rh(CH3C(O)CHC(CH2)O)(CO)2* + H*", "values": "as above"}, {"step": "Rh(acac)(CO)2* + O* → Rh(CH3C(O)CHC(CH2)O)(CO)2* + OH*", "rev-vdW-DF2": [-0.17, 0.92, 3.8, 5.2, 6.3], "r²SCAN+rVV10": [-0.23, 0.96, 3.4, 4.9, 6.0], "optB88-vdW": [-0.14, 0.99, 3.1, 4.7, 5.8], "RPBE": [-0.13, 1.03, 2.6, 4.3, 5.5], "bonds_at_the_saddle": "C–H 1.36 Å, H–O 1.36 Å", "log10_prefactor": 13.3}, {"step": "Rh(acac)(CO)2* → Rh(acac)(CO)2(g)", "rev-vdW-DF2": [4.09, 4.09, -23.7, -16.1, -10.8], "r²SCAN+rVV10": [4.88, 4.88, -32.2, -23.1, -16.7], "optB88-vdW": [4.0, 4.0, -22.8, -15.3, -10.1], "RPBE": [1.32, 1.32, 5.7, 8.2, 9.9], "log10_prefactor": 19.8}], "O2*": [{"step": "O2* → 2 O*", "rev-vdW-DF2": [-2.43, 0.05, 12.0, 12.1, 12.1], "r²SCAN+rVV10": [-2.73, 0.03, 12.1, 12.2, 12.2], "optB88-vdW": [-2.43, 0.04, 12.0, 12.1, 12.1], "RPBE": [-2.09, 0.08, 11.7, 11.8, 11.9], "bonds_at_the_saddle": "O–O 1.38 Å", "log10_prefactor": 12.5}, {"step": "O2* → O2(g)", "rev-vdW-DF2": [1.94, 1.94, -3.6, -0.2, 2.2], "r²SCAN+rVV10": [1.91, 1.91, -3.3, 0.1, 2.5], "optB88-vdW": [1.97, 1.97, -4.0, -0.4, 2.0], "RPBE": [1.27, 1.27, 3.4, 5.7, 7.2], "log10_prefactor": 16.9}], "H2*": [{"step": "H2* → 2 H*", "note": "Its lowest proposed path had no saddle. Any further barrier is the height of a pose on that path over the lowest one.", "rev-vdW-DF2": [-0.99, 0.01, 12.6, 12.7, 12.8], "r²SCAN+rVV10": [-1.2, 0.03, 12.4, 12.5, 12.6], "optB88-vdW": [-0.89, 0.01, 12.6, 12.7, 12.8], "RPBE": [-0.8, 0.0, 13.0, 13.1, 13.1], "log10_prefactor": 12.8}, {"step": "H2* → H2(g)", "values": "as above"}], "acac*": [{"step": "acac* → CH3C(O)CHC(CH2)O* + H*", "rev-vdW-DF2": [-0.43, 0.29, 10.1, 10.4, 10.6], "r²SCAN+rVV10": [-0.61, 0.18, 11.2, 11.3, 11.4], "optB88-vdW": [-0.36, 0.39, 9.0, 9.5, 9.8], "RPBE": [-0.03, 0.65, 6.2, 7.2, 7.9], "bonds_at_the_saddle": "C–H 1.43 Å", "log10_prefactor": 12.9}, {"step": "acac* + O* → CH3C(O)CHC(CH2)O* + OH*", "rev-vdW-DF2": [-0.46, 0.86, 4.3, 5.6, 6.6], "r²SCAN+rVV10": [-0.58, 0.91, 3.8, 5.2, 6.2], "optB88-vdW": [-0.43, 0.87, 4.2, 5.6, 6.6], "RPBE": [-0.2, 0.94, 3.4, 4.9, 6.0], "bonds_at_the_saddle": "C–H 1.41 Å, H–O 1.20 Å", "log10_prefactor": 13.2}], "CO*": [{"step": "CO* → CO(g)", "values": "as above"}, {"step": "CO* → C* + O*", "rev-vdW-DF2": [0.24, 2.0, -8.6, -5.0, -2.5], "r²SCAN+rVV10": [0.05, 2.01, -8.7, -5.1, -2.5], "optB88-vdW": [0.37, 2.13, -10.0, -6.1, -3.4], "RPBE": [0.64, 2.31, -11.9, -7.7, -4.8], "bonds_at_the_saddle": "C–O 1.87 Å", "log10_prefactor": 12.6}]}, "the_precursor_alone": {"about": "One dose and purge of the precursor on the clean face at 400 °C, in rev-vdW-DF2's simulation.", "gases_given_off_less_taken_up_per_nm2": {"CO(g)": 16, "H2(g)": 14, "Rh(acac)(CO)2(g)": -3.9}, "left_on_each_nm2": {"C*": 12}, "one_of_its_routes": "Rh(acac)(CO)2(g) → Rh(s) + 4 CO(g) + 7/2 H2(g) + 3 C*", "steps": [{"step": "Rh(acac)(CO)2(g) → Rh(acac)(CO)2*", "values": "as above"}, {"step": "Rh(acac)(CO)2* → Rh(CH3C(O)CHC(CH2)O)(CO)2* + H*", "values": "as above"}, {"step": "Rh(CH3C(O)CHC(CH2)O)(CO)2* → Rh(CO)2* + CH3C(O)CHC(CH2)O*", "values": "as above"}, {"step": "CH3C(O)CHC(CH2)O* → CH2C(O)CHC(CH2)O* + H*", "values": "as above"}, {"step": "CH2C(O)CHC(CH2)O* → CH2C(O)CHC(CH)O* + H*", "values": "as above"}, {"step": "CH2C(O)CHC(CH)O* → CH2C(O)CHC(C)O* + H*", "values": "as above"}, {"step": "CH2C(O)CHC(C)O* → CH2C(O)CHCO* + C*", "values": "as above"}, {"step": "CH2C(O)CHCO* → CHC(O)CHCO* + H*", "values": "as above"}, {"step": "CHC(O)CHCO* → CC(O)CHCO* + H*", "values": "as above"}, {"step": "CC(O)CHCO* → OCCHCO* + C*", "values": "as above"}, {"step": "Rh(CO)2* → Rh(CO)* + CO*", "values": "as above"}, {"step": "OCCHCO* → CHCO* + CO*", "values": "as above"}, {"step": "CHCO* → CO* + CH*", "values": "as above"}, {"step": "Rh(CO)* → Rh* + CO*", "values": "as above"}, {"step": "CO* → CO(g)", "times": "4", "values": "as above"}, {"step": "CH* → C* + H*", "values": "as above"}, {"step": "2 H* → H2*, with no saddle by assumption", "times": "7/2", "values": "as above"}, {"step": "H2* → H2(g)", "times": "7/2", "values": "as above"}, {"step": "Rh* → Rh(s)", "values": "as above"}]}, "by_thermodynamics": {"about": "Each reactant's most favourable overall reaction by itself or with the film, whatever its rate, among the calculated solids and this network's gases, by rev-vdW-DF2's free energy at 300 °C.", "Rh(acac)(CO)2": {"reaction": "Rh(acac)(CO)2(g) → Rh(s) + 13/4 C(s) + 2 CO2(g) + 7/4 CH4(g)", "electronic energy, and free energy at 200, 300 and 400 °C with each gas at 1 bar, in eV": {"rev-vdW-DF2": [-2.56, -4.16, -4.47, -4.76], "r²SCAN+rVV10": [-2.56, -4.16, -4.46, -4.75], "optB88-vdW": [-2.48, -4.07, -4.38, -4.67], "RPBE": [-2.2, -3.8, -4.1, -4.4]}, "agreement": "The functionals agree on the sign at 300 °C, where they differ by up to 0.37 eV, or 9% of its mean size."}, "O2": {"reaction": "Rh(s) + O2(g) → RhO2(s)", "electronic energy, and free energy at 200, 300 and 400 °C with each gas at 1 bar, in eV": {"rev-vdW-DF2": [-2.83, -1.84, -1.65, -1.45], "r²SCAN+rVV10": [-3.03, -2.04, -1.85, -1.66], "optB88-vdW": [-3.05, -2.07, -1.87, -1.68], "RPBE": [-1.83, -0.85, -0.65, -0.46]}, "agreement": "The functionals agree on the sign at 300 °C, where they differ by up to 1.22 eV, or 81% of its mean size."}, "H2": "none"}, "decomposition_in_the_gas": {"method": "Single points in Gaussian bases in our DFT code, on PBE0-D3(BJ) structures, for the single steps that a search with the learned potential OrbMol-v2 found likeliest. Saddles have transition-state theory's rates, and bonds that break without one a ceiling, from rejoining at every collision. The rates are for 10 Pa of the vapour in 100 Pa of N2, and are forward ones alone, so less is lost where the products rejoin. Surfaces, chains and routes of several steps aren't counted, and can be far faster. Against 5 measured rates of silanes' and aluminium alkyls' eliminations at high pressure, the rates were off by a mean factor of 18.1 in ωB97M-V, 19.8 in PBE0-D3(BJ) and 86.0 in r²SCAN-D4. As free-energy barriers, in ωB97M-V, 8 differences between them of over 0.2 eV (0.68 on average) were 29% off, and 100% had the right sign. So ωB97M-V missed our pass mark (tenfold, with differences under 50% off and 85% right in sign). No transition metal's rate was checked, nor the slowing at low pressure. These rates aren't in the simulation.", "Rh(acac)(CO)2": {"no_result": "It isn't given here."}, "O2": {"fastest_at_400_°C": "O2 → 2 O", "log10 of a ceiling on the calculated channels' forward rate per second at 200, 300 and 400 °C": {"ωB97M-V": [-48.3, -38.7, -32.0], "PBE0-D3(BJ)": [-49.1, -39.4, -32.5], "r²SCAN-D4": [-51.4, -41.2, -34.1], "ωB97M(2)": [-47.9, -38.4, -31.7], "CCSD(T)": [-45.8, -36.6, -30.2]}}, "H2": {"fastest_at_400_°C": "H2 → 2 H", "log10 of a ceiling on the calculated channels' forward rate per second at 200, 300 and 400 °C": {"ωB97M-V": [-39.8, -31.6, -25.8], "PBE0-D3(BJ)": [-38.0, -30.1, -24.5], "r²SCAN-D4": [-39.4, -31.3, -25.6], "ωB97M(2)": [-39.8, -31.6, -25.8], "CCSD(T)": [-40.2, -31.9, -26.1]}}}}, "simulated_growth": {"about": "Simulated every 25 °C. Growth is the metal's atoms a nm² in the last cycle, and counts from 0.15. It's unlimited, as in chemical vapour deposition, if it's over 30 or if a dose of the precursor by itself still deposits over a quarter as much after 200 to 1,900 s of it, on the shared steps, which lack any traps or routes that this cycle's add. That deposit may then still be changing, by tenfold or more. What one reactant deposits otherwise is named at about that share, and etching is a net loss of the metal. Such rates assume an endless supply of gas. Self-limited growth needn't be saturated, since the cycle may clear the residues that stop a reactant by itself. A window is where growth is self-limited, the metal's share of the deposit is within 9 at.% of the film's, the precursor doesn't go on depositing with its residues, and no foreign solid is named. One is named only if it's favoured at the end of every dose (in unlimited growth, of the precursor's), among the elements and the incomplete set of compounds, nearly all binary, that were calculated. The face also has to hold over one atom a nm² of each of its foreign elements, even if only in whole ligands, so a solid may be favoured within a window too. Of several, the one that gains most for each of its atoms is named, though another may be more stable. Where the cycles swing, and no solid passes that test in all of them, one that passes it in over half of them is named. All four functionals put every checked deposition from a halide, a carbonyl or RuO4 too far uphill, by about half of its enthalpy's mean size, so a lack of growth, or etching, may be false even where they agree.", "doubt": "The precursor's carbon has no sink in the model's main runs, so any that stays shuts the face, and limits the growth by assumption. A lack of deposition by the precursor alone, or a window's upper end, is therefore no sign that it's stable. In the other limit, if its carbon can also become graphite with no barrier, which may be too easy, the precursor alone first goes on depositing at 125 °C in rev-vdW-DF2. Only bare C atoms and chains become graphite, so any other fragments can jam the face, and delay that by over 100 K. RhO2 leaves as fast as its vapour pressure in the model allows at 350 to 425 °C in RPBE. That rate is an upper bound, and the pressure can be several powers of ten off, so any etching, onset or end of growth there is unsure. At 75 °C in optB88-vdW the cycles don't settle, but swing, and their mean is given. Such swings need the model's uniform layer, and may not be real. Up to 400 °C the film is etched as RhO2 in only some functionals (400 °C in RPBE), so that may be their error. At 400 °C that gas's vapour pressure is about 1e-16 Pa in rev-vdW-DF2, 1e-21 Pa in r²SCAN+rVV10, 1e-17 Pa in optB88-vdW and 1e-4 Pa in RPBE. Near or below the simulated amounts of C* and O*, DFT's layers rebuild the face or react, so their saturation is unsure, and a real face may go on reacting.", "rev-vdW-DF2": {"outcomes": {"50 to 650 °C": "self-limited growth"}, "°C": [100, 150, 200, 250, 300, 350, 400], "Rh in a cycle": [2.0, 2.6, 3.3, 4.0, 4.0, 4.0, 3.9], "Rh from the precursor alone, with no sink for its carbon": [0.0092, 0.02, 0, 0, 0, 0, 0], "Rh from the precursor alone, if its residues can form solids, and its carbon graphite, with no barrier": [0.0055, 1.6, 5.9, 91, 1600, 15000, 83000], "C left in broken ligands by its first dose": [10, 13, 11, 12, 12, 12, 12]}, "r²SCAN+rVV10": {"outcomes": {"50 °C": "no growth of Rh, with solid C favoured", "75 to 650 °C": "self-limited growth"}, "°C": [100, 150, 200, 250, 300, 350, 400], "Rh in a cycle": [2.0, 2.2, 3.3, 3.8, 4.0, 4.0, 4.0], "Rh from the precursor alone, with no sink for its carbon": [0, 0, 0, 0, 0, 0, 0], "Rh from the precursor alone, if its residues can form solids, and its carbon graphite, with no barrier": [0, 0.013, 3.5, 12, 160, 1700, 15000], "C left in broken ligands by its first dose": [10, 11, 16, 11, 12, 12, 12], "at_50_°C_where_the_cycles_give_no_growth": {"left_on_each_nm2": {"H*": 14, "CH2C(O)CHC(CH2)O*": 2.3, "CC(O)CHC(O)O*": 0.58, "CH2C(O)CHC(C)O*": 0.49}, "most_limiting_step": "acac* + H* → Hacac*, in the dose and purge of H2. Its barrier on the bare face is 0.99 eV. Made ten times faster both ways, it raises the growth a few cycles later from 0.015 to 0.056, the most of 13 tried that pile up no residue. Over the last 20 of 200 more cycles the mean growth is 0.058 with that haste, and 0.015 without."}}, "optB88-vdW": {"outcomes": {"50 °C": "no growth of Rh, with solid C favoured", "75 to 650 °C": "self-limited growth"}, "°C": [100, 150, 200, 250, 300, 350, 400], "Rh in a cycle": [2.2, 3.3, 3.6, 4.0, 4.0, 4.0, 4.0], "Rh from the precursor alone, with no sink for its carbon": [0.009, 0, 0, 0, 0, 0, 0], "Rh from the precursor alone, if its residues can form solids, and its carbon graphite, with no barrier": [0.0093, 0.096, 4.3, 40, 760, 10000, 82000], "where_the_layer_swings_from_cycle_to_cycle_so_that_the_last_ones'_mean_is_given": "75 °C", "C left in broken ligands by its first dose": [11, 16, 14, 12, 12, 12, 12], "at_50_°C_where_the_cycles_give_no_growth": {"left_on_each_nm2": {"CH2C(O)CHC(C)O*": 3.5, "H*": 2.1, "CH2C(O)CHC(CH2)O*": 0.081, "CC(O)CHC(O)O*": 0.062}, "most_limiting_step": "acac* + H* → Hacac*, in the dose and purge of H2. Its barrier on the bare face is 0.91 eV. Made ten times faster both ways, it raises the growth a few cycles later from 0.015 to 0.072, the most of 12 tried that pile up no residue. Over the last 20 of 200 more cycles the mean growth is 0.075 with that haste, and 0.016 without."}}, "RPBE": {"outcomes": {"50 °C": "no growth of Rh", "75 to 375 °C": "self-limited growth", "400 to 650 °C": "etching"}, "°C": [100, 150, 200, 250, 300, 350, 400], "Rh in a cycle": [0.83, 1.4, 1.8, 1.9, 1.8, 1.5, -0.72], "Rh from the precursor alone, with no sink for its carbon": [0, 0, 0, 0, 0, 0, 0], "Rh from the precursor alone, if its residues can form solids, and its carbon graphite, with no barrier": [0.13, 1.7, 1.7, 2.6, 1.1, 0.52, 0.28], "C left in broken ligands by its first dose": [5.7, 4.3, 5.2, 5.8, 5.3, 4.8, 4.5], "at_50_°C_where_the_cycles_give_no_growth": {"left_on_each_nm2": {"CC(O)CHC(O)O*": 1.2, "CC(O)CHCO*": 0.88, "CH2C(O)CHC(C)O*": 0.66, "C*": 0.24}, "most_limiting_step": "C* + O* → CO*, in the dose and purge of O2. Its barrier on the bare face is 1.67 eV. Made ten times faster both ways, it raises the growth a few cycles later from 0.022 to 0.076, the most of 2 tried that pile up no residue. Over the last 20 of 200 more cycles the mean growth is 0.047 with that haste, and 0.013 without."}}, "rev-vdW-DF2, if every adsorbate crowds every other": {"50 to 100 °C": "no growth of Rh, with solid C favoured", "125 to 150 °C": "self-limited growth, with solid C favoured", "175 to 650 °C": "self-limited growth"}}, "one_simulated_cycle": {"about": "Cycle 3 of rev-vdW-DF2's simulation at 225 °C, on each nm². Only the largest amounts are given.", "doses": [{"dose": "Rh(acac)(CO)2", "gases_given_off_less_taken_up": {"CO(g)": 16, "H2(g)": 14, "Rh(acac)(CO)2(g)": -3.9}, "left_after_its_purge": {"C*": 12}}, {"dose": "O2", "gases_given_off_less_taken_up": {"O2(g)": -17, "CO2(g)": 12}, "left_after_its_purge": {"O*": 10}}, {"dose": "H2", "gases_given_off_less_taken_up": {"H2(g)": -10, "H2O(g)": 10}, "left_after_its_purge": {}}]}, "simulated_window_up_to_400_°C": {"rev-vdW-DF2": "50 to 400 °C", "r²SCAN+rVV10": "75 to 400 °C", "optB88-vdW": "75 to 400 °C", "RPBE": "75 to 375 °C", "agreement": "All have one, and share 75 to 375 °C.", "rev-vdW-DF2, if every adsorbate crowds every other": "175 to 400 °C", "what the precursor's own deposition leaves of each window if its carbon can also become graphite with no barrier": {"rev-vdW-DF2": "50 to 125 °C", "r²SCAN+rVV10": "75 to 150 °C", "optB88-vdW": "75 to 150 °C", "RPBE": "75 to 100 °C"}, "caveat": "Within rev-vdW-DF2's window, a long dose of the precursor by itself favours solid C. It might go on decomposing on that solid, which the model can't show, so a real window may end far lower.", "solids_within_a_cycle": "At 225 °C rev-vdW-DF2 favours solid C after Rh(acac)(CO)2, by 0.73 eV an atom; and RhO2 after O2, by 0.50 eV an atom. The model keeps such atoms on top, for another dose to remove, so a real film may be less pure, or that solid."}}